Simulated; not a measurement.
{"formula": "ScZr2Bi", "space_group": "Cmcm", "property": "optical response and colour of a metal", "method": {"name": "r²SCAN", "program": "dft", "known_error": "In our tests on 21 metals, its reflectance near 633 nm missed the measured one by 4 percentage points in the median, but by 19 to 28 in copper, TiN and AuAl₂, and in an earlier test by 38 in VN."}, "notes": ["The spectrum is that of independent particles, without local fields or spin–orbit coupling. The free electrons' damping isn't calculated, but taken as 0.1 eV. The transitions between bands are smeared by 0.1 eV, and their lifetimes, which would smooth peaks and dips, are left out.", "A reflectance is a flat surface's at normal incidence, and the colour is that of its mirror reflection in daylight. They and ε are means over polarisations. The film is free-standing and has that mean ε, and the sunlight is AM1.5G. The sphere is far smaller than the wavelength, and a value for a range is a mean over photon energy. The dip is the lowest clear local minimum from 390 to 750 nm, and its place is only rough.", "The lowest plasmon is taken as the first energy at which ε₁ rises through zero with an ε₂ under 2, or under 5 if that zero is sharp. The strongest peak of energy loss can lie far higher. Over 8 eV ε₁ often grazes zero, so the plasmon can be many eV wide, and another zero could have counted. Its energy hasn't been tested against measurement."], "values": {"unscreened_plasma_energy_of_free_electrons_eV": 2.64, "least_unscreened_plasma_energy_over_polarisations_eV": 2.09, "polarisation_of_plasmon_and_onset": "along c", "lowest_plasmon_eV": 16.31, "interband_onset_eV": null, "reflectance_percent": {"450 nm": 46, "550 nm": 48, "633 nm": 46, "650 nm": 48}, "permittivity_at_633_nm": {"ε1": 4.0, "ε2": 16}, "dip_in_reflectance": {"wavelength_nm": 610, "reflectance_percent": 45}, "interband_ε2": {"0.5 eV": 40, "0.75 eV": 38, "1 eV": 28, "1.25 eV": 23, "1.5 eV": 20, "2 eV": 15, "3 eV": 16, "5 eV": 10}, "colour_CIELAB": {"L*": 74, "a*": -2, "b*": 1, "C*": 2}, "sunlight_absorbed_by_an_opaque_piece_percent": 48, "daylight_through_a_10_nm_film_percent": 26, "width_of_hyperbolic_range_eV": 0.0, "absorption_of_a_small_sphere_in_water_um2_per_um3": {"400 to 700 nm": 13, "700 to 1350 nm": 5.8}, "mean_interband_ε2_from_800_to_2500_nm": 29}, "structure": {"cell": {"a": 4.31, "b": 20.961, "c": 4.32}, "sites": [["Sc", "4c", 0, 0.1894, 0.25], ["Zr", "4c", 0, 0.5547, 0.25], ["Zr", "4c", 0, 0.9445, 0.25], ["Bi", "4c", 0, 0.3314, 0.25]], "relaxed_in": "r²SCAN", "starting_structure": "a calculated one from the Alexandria database"}, "ground_state": {"method": "r²SCAN", "program": "dft", "energy_above_hull_meV_per_atom": 0, "magnetic_order": "none"}, "notes_on_the_results": {"notes": ["The free electrons' plasma energy is 2.64 eV (2.8 along a, 2.1 along b and 3.0 along c). The plasmon is given for light polarised along c, where the crystal conducts best. That polarisation's ε₁ first rises through zero at 1.03 eV, but with an ε₂ of 25 that is too damped to count as a plasmon. The lowest zero that is sharp, or has little loss, is the plasmon at 16.31 eV.", "For light polarised along c, the ε₂ of the transitions between bands is already over 1 at 0.3 eV, the lowest energy that is looked at, so no onset is given. A clear window, in which it stays under 1 just above the plasmon, is looked for only where the plasmon lies under 5 eV.", "At 633 nm, depending on the polarisation, it reflects 47% along a, 47% along b and 45% along c, a contrast of 2 points.", "The absorption of a small sphere of it in water has no strong, clear peak between 0.5 and 5 eV, but rises to 52 μm² per μm³ by 5 eV. The sphere's plasmon needs ε₁ near −3.5 and a small ε₂.", "From 0.3 eV, the lowest energy that is looked at, to 1.03 eV, ε₁ is negative for one polarisation and positive for another, and that is the widest of several such stretches. But to count as hyperbolic it has to be larger in size than ε₂ in both, and no such range is 0.05 eV wide. Within that stretch it comes nearest at 0.52 eV, where ε is −12 + 45i along a, 16 + 37i along b and −21 + 50i along c."]}, "run_times": {"this_property": ["r²SCAN single point with independent-particle optics (8 atoms, 360 k-points, 85 empty bands, k·p interpolation between the k-points): 21 min on 4 vCPUs (AMD EPYC)."]}}